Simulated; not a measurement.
{"formula": "TiV2Se4", "space_group": "C2/m", "property": "band gap and magnetic moments under pressure", "method": {"name": "r²SCAN, from cells of slightly less and more volume with the shape and atoms relaxed, at 0 K", "program": "dft", "known_error": "In our tests of r²SCAN on nine mostly stiff crystals without moments, the gap's dE/d ln V was on average 1.0 eV from the measured one and its dE/dP 7 meV per GPa, though a soft crystal's error per GPa can be many times that, and those tests say nothing of a magnet's slopes."}, "notes": ["The remaining notes are on the crystal's structure and ground state.", "r²SCAN can choose the wrong magnetic order, or give one to a crystal that really has none."], "caution": "The crystal's structure or ground state is in some doubt; see the notes after the results.", "values": {"gap_slope_with_pressure_meV_per_GPa": null, "gap_slope_with_log_volume_eV": null, "least_direct_gap_slope_with_log_volume_eV": null, "log_moment_slope_with_log_volume": 0.6, "hydrostatic_bulk_modulus_GPa": 70.8}, "structure": {"cell": {"a": 13.368, "b": 3.697, "c": 6.417, "beta": 118.92}, "sites": [["Ti", "2a", 0, 0, 0], ["V", "4i", 0.2549, 0, 0.2817], ["Se", "4i", 0.117, 0, 0.4508], ["Se", "4i", 0.3694, 0, 0.0324]], "relaxed_in": "r²SCAN", "starting_structure": "a calculated one from the Alexandria database"}, "ground_state": {"method": "r²SCAN", "program": "dft", "energy_above_hull_meV_per_atom": 28, "band_gap_eV": 0.06, "magnetic_order": "antiferromagnetic"}, "notes_on_the_results": {"notes": ["With 1% less and more volume (steps of 0.01 in ln V), and the shape and atoms relaxed, in the same magnetic order, the pressure changes by +0.72 and −0.69 GPa, which is a bulk modulus of 70.8 GPa. Each 1% of volume changes a by 0.37%, b by 0.34% and c by 0.38%, and the angles too.", "The r²SCAN gap falls under 0.05 eV, which counts as none, when squeezed, so no slope is given. From the squeezed cell to the stretched one, the conduction bands begin 0.047, 0.057 and 0.067 eV above the top of the valence bands.", "The integral of the spin density's size, which is 0.76 μB per atom, changes by −0.61% when squeezed and by +0.59% when stretched, so d ln m/d ln V is 0.60.", "The remaining notes are on the crystal's structure and ground state.", "Against the structure on which the magnetic orders were first compared, the lowest one's relaxation strains the crystal by up to 3.5% and shifts atoms by up to 0.12 Å.", "Calculated moments can open a gap as narrow as this crystal's in one that is really a metal, as r²SCAN's do in TaSe₂, though a real gap may also be wider."]}, "run_times": {"this_property": ["r²SCAN relaxation in a fixed cell, 7 runs (7 atoms, 648 k-points, spin-polarised): from 28 s (1 step) to 72 s (4 steps) on 16 vCPUs (AMD EPYC), summing to 5.9 min.", "r²SCAN single point with band energies, 3 runs (7 atoms, 648 k-points, spin-polarised): from 42 s (bands at 416 k-points) to 51 s (bands at 435 k-points) on 16 vCPUs (AMD EPYC), summing to 2.4 min.", "Together these used 2.2 vCPU-hours."]}}